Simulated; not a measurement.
{"formula": "V5Si3", "space_group": "I4/mcm", "property": "lattice thermal conductivity", "of": {"temperature_K": 300}, "method": {"name": "the phonons' Boltzmann equation with three-phonon, four-phonon and isotope scattering but none by electrons, and wave-like tunnelling between branches, on forces from r²SCAN", "program": "The DFT code, phono3py 4.13 and FourPhonon 1.3, with our own scripts for the force constants", "known_error": "In our test on six metals, against the lattice's part in published calculations that have the electrons' scattering, three came within 15% and three were about 2 to 4 times too high, and four carbides and nitrides that we checked for their high values were 4 to 9 times too high."}, "notes": ["The conductivity is a mean over directions, for the perfect lattice as it is at 0 K, whether or not that survives to this temperature.", "The force constants were fitted to the forces in 68 randomly displaced supercells, without the long-range forces of Born charges, which need a gap.", "In r²SCAN the crystal has no gap, or one of under 0.1 eV. Heat that electrons carry, which is most of a good metal's, is left out, and so is their scattering of phonons. In our test, InAs, InSb and black phosphorus, whose calculated gaps are under 0.1 eV, came within 13% of their measured conductivities. Cu, TiC and θ-TaN came within 15% of the lattice's part in published calculations that have that scattering, but W was 4 times as high. Al was about 2 to 3.5 times as high as published even without it.", "The strongest bonds set the cubic forces' share, which says little of a loosely held atom.", "The carriers' medians are weighted by the heat that each mode carries, and that of the free path needn't be the product of the other two. These medians follow whichever modes still carry the heat, so more scattering can raise them.", "Branches are counted from the lowest at each wavevector.", "The phonons' mesh has 450 wavevectors, and a listed mode's share of the heat is that of all its equivalent wavevectors together. The modes nearest Γ also stand for the longer waves that the mesh misses, so their shares, and those of the lowest frequencies, depend on the mesh.", "Tunnelling between branches is in the conductivity, and is left out of the shares of the heat and of the medians. Tunnelling isn't calculated again for any figure in grains, with one isotope or without four-phonon scattering.", "The grains' walls are taken to scatter every phonon.", "The heat capacity and the diffusivity too are the vibrations' alone.", "The supercells' electrons are smeared by 0.2 eV, which weakens any anomaly that comes from the Fermi surface.", "Wavevectors q are in the reciprocal axes of the conventional cell."], "structure": {"cell": {"a": 9.35, "c": 4.697}, "sites": [["V", "4b", 0, 0.5, 0.25], ["V", "16k", 0.0745, 0.2246, 0], ["Si", "4a", 0, 0, 0.25], ["Si", "8h", 0.1659, 0.6659, 0]], "relaxed_in": "r²SCAN", "starting_structure": "a measured one from the Crystallography Open Database"}, "values": {"conductivity_W_per_m_K": 16, "conductivity_by_axis_W_per_m_K": {"a": 16, "b": 16, "c": 16}, "isotopically_pure_conductivity_W_per_m_K": 16, "conductivity_in_100_nm_grains_W_per_m_K": 10, "lattice_thermal_diffusivity_mm2_per_s": 5.9, "isochoric_heat_capacity_MJ_per_m3_K": 2.74, "heat_carriers": {"median_free_path_nm": 43, "median_speed_km_per_s": 4.2, "median_lifetime_ps": 9.8, "percent_of_heat_capacity_that_carries_half_the_heat": 1.5}, "frequency_below_which_heat_is_carried_cm-1": {"50%": 120, "90%": 249}, "percent_of_heat_by_frequency_cm-1": {"0 to 50": 7, "50 to 100": 31, "100 to 150": 25, "150 to 200": 16, "200 to 250": 11, "250 to 300": 3, "300 to 350": 1, "350 to 400": 3, "over 400": 3}, "percent_of_heat_by_branch": {"1": 14, "2": 23, "3": 21, "4": 5, "5": 5, "6": 2, "7 to 48": 30}, "modes_that_carry_the_most_heat": [{"branch": 3, "at": "q = (1/5, 0, 0)", "equivalent_wavevectors": 4, "frequency_cm-1": 62, "speed_km_per_s": 8.5, "lifetime_ps": 51, "percent_of_heat": 7.3}, {"branch": 2, "at": "q = (1/5, 0, 0)", "equivalent_wavevectors": 4, "frequency_cm-1": 35, "speed_km_per_s": 4.9, "lifetime_ps": 65, "percent_of_heat": 3.1}, {"branch": 3, "at": "q = (1/5, 0, 1/9)", "equivalent_wavevectors": 8, "frequency_cm-1": 84, "speed_km_per_s": 7.6, "lifetime_ps": 14, "percent_of_heat": 2.9}, {"branch": 3, "at": "q = (1/5, 1/5, 0)", "equivalent_wavevectors": 4, "frequency_cm-1": 85, "speed_km_per_s": 8.1, "lifetime_ps": 24, "percent_of_heat": 2.7}, {"branch": 2, "at": "q = (1/5, 0, 1/9)", "equivalent_wavevectors": 8, "frequency_cm-1": 55, "speed_km_per_s": 5.0, "lifetime_ps": 28, "percent_of_heat": 2.5}, {"branch": 3, "at": "q = (1/5, 1/5, 1/9)", "equivalent_wavevectors": 8, "frequency_cm-1": 101, "speed_km_per_s": 7.4, "lifetime_ps": 13, "percent_of_heat": 2.3}, {"branch": 4, "at": "q = (2/5, 1/5, 0)", "equivalent_wavevectors": 8, "frequency_cm-1": 131, "speed_km_per_s": 7.0, "lifetime_ps": 14, "percent_of_heat": 1.9}, {"branch": 2, "at": "q = (1/5, 1/5, 0)", "equivalent_wavevectors": 4, "frequency_cm-1": 53, "speed_km_per_s": 5.2, "lifetime_ps": 40, "percent_of_heat": 1.9}], "heat_capacity_weighted_anharmonic_linewidth_percent_of_frequency": 0.51, "cubic_forces_at_classical_thermal_displacements_percent_of_harmonic": 13, "four_phonon_percent_of_heat_carrying_phonons_scattering": 4, "tunnelling_percent_of_conductivity": 3}, "measured": ["Measured: thermal conductivity 13 W/(m K) (293 K).", "Measured: thermal conductivity 12.56 W/(m K) (293 K)."], "ground_state": {"method": "r²SCAN", "program": "dft", "energy_above_hull_meV_per_atom": 0, "magnetic_order": "none"}, "notes_on_the_results": {"notes": ["The conductivity would be 4% higher without four-phonon scattering, and 1% higher in the relaxation-time approximation.", "Our own correction for the longest sound waves, which phono3py's mesh samples poorly, gives 11% of the conductivity.", "A separate calculation of its harmonic spectrum, by frozen waves, found no imaginary mode at its own wavevectors."]}, "run_times": {"this_property": ["Drawing of randomly displaced supercells: 2 s on 4 vCPUs (AMD EPYC).", "r²SCAN single point, 72 runs: from 23 s (48 atoms, 3×3×3 k-mesh) to 9.6 min (80 atoms, 4×4×4 k-mesh) on 16 vCPUs, summing to 2.1 h.", "phono3py and FourPhonon, phonon Boltzmann transport with three-phonon scattering and randomly sampled four-phonon processes, after a fit of force constants to given forces (16 atoms, 450 three-phonon q-points): 2.3 min on 16 vCPUs (Intel Xeon).", "Together these used 34 vCPU-hours."]}}